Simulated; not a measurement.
{"formula": "YBO2Te", "space_group": "Cmc2_1", "property": "quasiparticle band gap", "method": {"name": "G₀W₀ from r²SCAN, without phonons or spin–orbit coupling, but for the values that name the coupling", "program": "dft", "known_error": "In our tests on 25 oxides such as SnO₂, CaO and LaAlO₃, G₀W₀ from r²SCAN missed 12 measured band gaps by 0.4 eV on average, either way, and lay 0.3 above 13 edges of absorption."}, "notes": ["For the gap with spin–orbit coupling, each band edge is moved as the coupling moves it in r²SCAN.", "Excitons absorb light below this gap: by some tens of meV in a covalent semiconductor, by up to several tenths of an eV in an oxide, and by 1 to 4 eV where molecular ions or separate groups, such as NO₂⁻ or VO₄³⁻, hold them.", "The DFT code gives the quasiparticle levels, and our own scripts extrapolate them in plane waves and k-points and interpolate them onto a denser mesh of k-points.", "Coordinates of k are in the reciprocal axes of the conventional cell."], "caution": "Some of these results are doubtful; see the notes after them.", "values": {"band_gap_eV": 2.95, "gap_type": "indirect", "valence_top_at": "Γ", "conduction_bottom_at": "zone-boundary point k = (0, 0, 0.5)", "least_direct_gap_eV": 3.56, "least_direct_gap_at": "zone-boundary point k = (0, 1, 0)", "numerical_error_eV": 0.06, "quasiparticle_weight_at_valence_top": 0.79, "quasiparticle_weight_at_conduction_bottom": 0.79, "gap_between_the_same_states_in_r²SCAN_eV": 1.67, "gap_between_the_same_states_with_bare_exchange_eV": 7.9, "band_gap_with_spin_orbit_eV": 2.87, "least_direct_gap_with_spin_orbit_eV": 3.49}, "structure": {"cell": {"a": 6.101, "b": 16.483, "c": 4.229}, "sites": [["Y", "4a", 0, 0.1783, 0], ["B", "4a", 0, 0.0403, 0.4151], ["O", "4a", 0, 0.0308, 0.0871], ["O", "4a", 0, 0.1164, 0.5153], ["Te", "4a", 0, 0.3227, 0.5057]], "relaxed_in": "r²SCAN", "starting_structure": "a guess, made by putting other elements into another crystal's structure, and relaxing or resizing it with learned potentials"}, "ground_state": {"method": "r²SCAN", "program": "dft", "energy_above_hull_meV_per_atom": 0, "band_gap_eV": 1.66, "band_gap_with_spin_orbit_eV": 1.58, "magnetic_order": "none"}, "notes_on_the_results": {"notes": ["Those differ slightly, which adds to the error of any difference between the runs, and can by itself fail a check.", "On 32 k-points, with the screening and the empty bands cut off at 100 eV, G₀W₀'s gap is an unconverged 2.82 eV. Extrapolating the mesh, from 12 and 32 points, changes that by +0.03 eV. Extrapolating the basis, by runs with harder PAW files and cutoffs of up to 260 eV on a coarser mesh, and by a remainder that is fitted to higher cutoffs in small cells, changes it by +0.10 eV. The numerical error is about ±0.06 eV, mostly from the basis."]}, "run_times": {"this_property": ["G₀W₀@r²SCAN quasiparticle energies with their ground state, 3 runs (10 atoms, 525 bands, 100 eV screening cutoff): from 19 s (8 k-points) to 55 s (32 k-points) on 4 vCPUs (Intel Xeon), summing to 1.7 min.", "G₀W₀@r²SCAN quasiparticle energies with their ground state, 2 runs (10 atoms, 8 k-points): 4.0 min (561 bands, 105 eV screening cutoff) and 16 min (1,065 bands, 165 eV screening cutoff) on 4 vCPUs (Intel Xeon).", "G₀W₀@r²SCAN quasiparticle energies with their ground state (10 atoms, 8 k-points, 2,066 bands, 260 eV screening cutoff): 7.3 min on 16 vCPUs (AMD EPYC).", "r²SCAN single point with band energies, 2 runs (10 atoms, 48 k-points): 7 s (bands at 2 k-points) and 9 s (bands at 9 k-points) on 4 vCPUs (Intel Xeon).", "r²SCAN+SOC single point with band energies (10 atoms, 48 k-points, with a search for the band edges over many further k-points): 7 s on 16 vCPUs (AMD EPYC).", "Together these used 3.4 vCPU-hours."]}}